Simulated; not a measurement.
{"subject": "Diffusion of one Ga adatom on bare anatase TiO₂(101)", "series": ["Adatoms on bare anatase TiO₂(101), in which the adatom changes", "Ga adatoms on bare faces of compounds and semiconductors, in which the substrate changes"], "substrate": "The cell has Ti₄₈O₉₆ and one adatom, in 11.33 × 10.25 Å at 90°, and is 28.3 Å high. The slab was cut from the bulk crystal, with 4 corrugated layers, of which the lowest is held. Its back is bare. Its lattice constants are r²SCAN+rVV10's. The clean slab was relaxed in each semilocal method, also from one random shake, which found nothing lower by over 0.02 eV.", "method": {"r²SCAN+rVV10": "Plane-wave PAW in the DFT code, with a cutoff of 570 eV (the middle of a smooth one), 2 × 2 k-points shifted off Γ, Gaussian smearing of 0.01 eV extrapolated to zero, and a dipole correction. Spin is collinear, with a free moment. Each site and saddle is converged to 0.03 eV/Å on DFT's own forces, and each saddle's DFT curvature along its path is negative or nearly zero, unless a doubt says otherwise. Forces had an SCF tolerance of 1e-6 eV an atom, which is looser than the default. Each energy had the default, and the program's search for lower electronic states.", "rev-vdW-DF2": "Converged in the same way in the same cell, with a cutoff of 510 eV. Its points began at r²SCAN+rVV10's, and it had no search of its own for other sites or paths.", "PBEsol": "Converged in the same way in the same cell, with a cutoff of 510 eV. Its points began at r²SCAN+rVV10's, and it had no search of its own for other sites or paths.", "HSE06+D3(BJ)": "Single points on r²SCAN+rVV10's structures, at 510 eV, with the search for lower electronic states. D3 has its published weights, under which its coefficients can jump along a path, so the barriers are HSE06's without it. Only each route's highest saddle was repeated.", "search": "The learned potential PET-MAD-S v1.6.0, corrected to this case's 44 r²SCAN+rVV10 points, proposed the structures. From 14 unlike places it found 1 site and traced 2 paths between sites. Exchange with the surface's atoms isn't covered. Every energy here is DFT's, but which sites a saddle joins, and the stability of each point in other directions, rest on that corrected potential. One more round let routes stop at minima beneath the surface that lie above the lowest site, and gave no clearly lower route on the corrected potential.", "left_out": "The energies have no zero-point or thermal part, and no spin–orbit coupling. The cell is neutral, and the surface has no defects but those named."}, "known_errors": ["Against 87 measured barriers on flat faces, mostly of metals, r²SCAN+rVV10's median error is 26% (0.08 eV), more often too high than too low, which misses our mark of 20%. Between cases that share an adatom or a substrate and differ by over 0.1 eV, it has the right order in 169 of 186 pairs, with a mean error of 47% of the mean difference. The measurements have errors too, and those of different laboratories sometimes differ severalfold. Only 9 of them aren't on metals (Ge(001), Si(001), TiO2(110), graphene), and there the median error is 31% (0.09 eV), or 26% in PBEsol.", "Against 26 measured adsorption energies of metal atoms, nearly all on metals, r²SCAN+rVV10's median error is 26% (0.53 eV; always guessing the measured median gives 15%), and it binds too strongly in 21. That misses our mark of 10%.", "A harder search from other starts, begun on another potential, was made for 19 random cases of this sort (4 slower ones, on the less symmetric faces above all, had not ended, and may do worse). It changed 1 of 18 barriers by over 0.03 eV (+0.12 eV), and 3 more had a value in only one of the searches. Rearranged structures are only met by chance, and it met one over 0.1 eV below the usual search's lowest in 4 of those cases. In one its lowest site was 0.1 eV (3%) lower.", "Thicker or wider slabs of this sort weren't tried with an adatom."], "meanings": "An adsorption energy is from the clean slab and the free atom, and is negative where the atom binds. A barrier for hopping is the highest saddle on the lowest route that was found from the adatom's lowest site to a copy of it, less that site's energy. A structure counts as rearranged, and not as a site, if an atom of the slab has left its place, or if the adatom lies over 2 Å below where it would touch the slab from above (by covalent radii).", "doubts": ["Some of these results are doubtful; see the notes after them."], "energies_eV": {"barrier for hopping, in the easiest direction": {"r²SCAN+rVV10": 0.367, "rev-vdW-DF2": 0.274, "PBEsol": 0.4, "HSE06": 0.26}, "adsorption energy": {"r²SCAN+rVV10": -2.657, "rev-vdW-DF2": -2.586, "PBEsol": -2.756, "HSE06+D3(BJ)": -2.313}}, "not_found": ["r²SCAN+rVV10 has no barrier for hopping in any other direction, as it didn't converge on a saddle at the top of the path."], "agreement_between_methods": ["The barrier for hopping spans 0.140 eV among these 4 methods, or 43% of their mean size.", "The adsorption energy spans 0.443 eV among these 4 methods, or 17% of their mean size.", "They agree on the sign of each energy that more than one of them gives."], "rates_per_second": {"about": "At 25, 100, 250 and 400 °C, for crossing one copy of that saddle from the site that its barrier counts from, by transition-state theory with no tunnelling or recrossing. Every method takes r²SCAN+rVV10's prefactors, which treat the adatom alone, on a held slab, as a quantum harmonic oscillator. The prefactors haven't been checked against measurements, and an error of 0.1 eV in a barrier changes a rate 49-fold at 25 °C and 5.6-fold at 400 °C.", "hopping, in the easiest direction": {"prefactor": "3.2e12, 3.2e12, 3.2e12, 3.2e12 (from vibrations of 2.0, 3.4 and 4.5 THz at the site, and 1.3 and 7.0 THz across the saddle)", "r²SCAN+rVV10": "2.0e6, 3.5e7, 9.3e8, 5.7e9", "rev-vdW-DF2": "7.4e7, 6.3e8, 7.3e9, 2.8e10", "PBEsol": "5.5e5, 1.3e7, 4.5e8, 3.2e9", "HSE06": "1.3e8, 9.8e8, 1.0e10, 3.6e10", "fastest_over_slowest": "2.3e2, 78, 22, 11"}}, "routes_in_r²SCAN+rVV10": {"barrier for hopping, in the easiest direction": "The route runs along [010]. On the corrected potential the route has 1 move, of 3.8 Å, and advances by (3.8, 0.0) Å."}, "sites_and_saddles_in_r²SCAN+rVV10": {"lowest site": {"nearest_neighbours_A": "2 O at 2.14, 1 O at 2.48, 2 Ti at 3.25, 1 O at 3.32, 1 Ti at 3.43, 2 O at 3.46, 2 Ti at 3.59", "height_over_the_clean_slab's_outermost_atom_A": 1.06, "most_displaced_atom_of_the_slab": "O, by 0.17 Å", "adatom's_Bader_charge_e": 0.79, "adatom's_Hirshfeld_moment_muB": 0.0, "cell's_moment_muB": 1.0, "highest_filled_and_lowest_empty_level_at_the_sampled_k_points_from_the_vacuum_eV": {"r²SCAN+rVV10": [-4.57, -4.47], "HSE06+D3(BJ)": [-4.28, -4.05]}, "atoms_around_the_adatom_A": "Ga 0.00 0.00 0.00; O 1.72 -0.73 -1.04; O -1.72 -0.73 -1.04; O 0.00 0.83 -2.33; Ti 1.91 0.50 -2.58; Ti -1.91 0.50 -2.58; O 0.00 -2.82 -1.74; Ti 0.00 2.84 -1.93; O -1.89 2.31 -1.76; O 1.89 2.31 -1.76; Ti -1.90 -2.33 -1.96; Ti 1.90 -2.33 -1.96; O -1.94 -1.36 -3.44; O 1.94 -1.36 -3.44"}, "saddle of the hop in the easiest direction": {"energy_over_the_lowest_site_eV": 0.367, "nearest_neighbours_A": "1 O at 1.88, 1 O at 2.95, 1 Ti at 3.24", "height_over_the_clean_slab's_outermost_atom_A": 1.64, "most_displaced_atom_of_the_slab": "Ti, by 0.19 Å", "adatom's_Bader_charge_e": 0.76, "adatom's_Hirshfeld_moment_muB": 0.0, "cell's_moment_muB": 1.0, "highest_filled_and_lowest_empty_level_at_the_sampled_k_points_from_the_vacuum_eV": {"HSE06+D3(BJ)": [-3.84, -3.62]}, "adatom's_rough_share_of_the_motion_along_the_path": 0.98, "atoms_around_the_adatom_A": "Ga 0.00 0.00 0.00; O 0.00 -1.02 -1.58; O 0.00 1.94 -2.22; Ti 0.00 0.22 -3.23; O 1.87 0.53 -3.02; O -1.88 0.53 -3.02; Ti 0.00 -2.66 -2.56; Ti 1.90 2.52 -2.51; Ti -1.90 2.52 -2.51"}}, "clean_surface": {"band_edges_on_a_Γ_centred_2x2_mesh_from_the_vacuum_eV": {"r²SCAN+rVV10": [-7.74, -4.99], "HSE06+D3(BJ)": [-8.47, -4.58]}, "the_same_at_the_k_points_of_the_adatom's_runs,_which_can_miss_the_edges": {"r²SCAN+rVV10": [-7.77, -4.86], "HSE06+D3(BJ)": [-8.5, -4.44]}}, "free_atom": {"moment_muB": {"r²SCAN+rVV10": 1.0, "rev-vdW-DF2": 1.0, "PBEsol": 1.0, "HSE06+D3(BJ)": 1.0}}, "notes_on_the_results": {"doubts": ["For the lowest site and saddle of the hop in the easiest direction, the program warned in HSE06+D3(BJ) that the gap may close between the k-points."]}, "run_times": ["r²SCAN+rVV10 relaxation of a clean slab (144 atoms): 575 s on 16 vCPUs (Intel Xeon).", "search for sites and paths on the learned potential PET-MAD-S v1.6.0 (145 atoms): 754 s on 16 vCPUs (AMD EPYC).", "r²SCAN+rVV10 single points that steer the search in the DFT code, 8 runs (145 atoms): 107 to 434 s each on 16 vCPUs (AMD EPYC, Intel Xeon).", "search for sites and paths on the learned potential PET-MAD-S v1.6.0, corrected to the DFT points so far, 5 runs (145 atoms): 924 to 2,854 s each on 16 vCPUs (AMD EPYC, Intel Xeon).", "r²SCAN+rVV10 points that settle a minimum, and its search for lower states, in the DFT code (145 atoms): 1,273 s on 16 vCPUs (Intel Xeon).", "r²SCAN+rVV10 points that settle a saddle, and its search for lower states, in the DFT code, 6 runs (145 atoms): 881 to 2,653 s each on 16 vCPUs (AMD EPYC, Intel Xeon).", "r²SCAN+rVV10 single point of a clean slab, with the search for lower states, in the DFT code (144 atoms): 631 s on 16 vCPUs (Intel Xeon).", "r²SCAN+rVV10 states of a free atom in the DFT code (1 atoms): 394 s on 8 vCPUs (Intel Xeon).", "r²SCAN+rVV10 single point of a clean slab, for its band edges, in the DFT code (144 atoms): 10 s on one H200.", "r²SCAN+rVV10 single points for the adatom's vibrations in the DFT code, 2 runs (145 atoms): 661 to 905 s each on 16 vCPUs (Intel Xeon 6975P-C).", "rev-vdW-DF2 relaxation of a clean slab, 2 runs (144 atoms): 95 to 493 s each on 16 vCPUs (AMD EPYC 9755, Intel Xeon).", "rev-vdW-DF2 single point of a clean slab, with the search for lower states, in the DFT code (144 atoms): 409 s on 16 vCPUs (Intel Xeon).", "rev-vdW-DF2 states of a free atom in the DFT code (1 atoms): 200 s on 8 vCPUs (AMD EPYC).", "rev-vdW-DF2 points that settle a minimum, and its search for lower states, in the DFT code (145 atoms): 1,183 s on 16 vCPUs (Intel Xeon).", "rev-vdW-DF2 points that settle a saddle, and its search for lower states, in the DFT code (145 atoms): 1,047 s on 16 vCPUs (Intel Xeon).", "PBEsol relaxation of a clean slab, 2 runs (144 atoms): 51 to 389 s each on 16 vCPUs (AMD EPYC 9755).", "PBEsol single point of a clean slab, with the search for lower states, in the DFT code (144 atoms): 182 s on 16 vCPUs (Intel Xeon 6975P-C).", "PBEsol states of a free atom in the DFT code (1 atoms): 43 s on 8 vCPUs (AMD EPYC).", "PBEsol points that settle a minimum, and its search for lower states, in the DFT code (145 atoms): 495 s on 16 vCPUs (Intel Xeon).", "PBEsol points that settle a saddle, and its search for lower states, in the DFT code (145 atoms): 1,075 s on 16 vCPUs (Intel Xeon).", "HSE06+D3(BJ) single point of a clean slab, with the search for lower states, in the DFT code (144 atoms): 79 s on one H100.", "HSE06+D3(BJ) states of a free atom in the DFT code (1 atoms): 113 s on 8 vCPUs (AMD EPYC).", "HSE06+D3(BJ) single point of a clean slab, for its band edges, in the DFT code (144 atoms): 15 s on one H100.", "HSE06+D3(BJ) single points, with the search for lower states, in the DFT code (145 atoms): 150 s on one H100."]}